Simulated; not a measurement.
{"formula": "ErAu2", "space_group": "I4/mmm", "property": "relaxed structure and ground state", "method": {"name": "B3LYP", "program": "our DFT code", "in_general": "The crystal is relaxed with density functional theory in our DFT code, a plane-wave PAW code, using B3LYP, a hybrid functional that was fitted to molecules, with a fifth of exact exchange, with spin. DFT starts from a learned potential's guess (PET-MAD or PET-OMat) where that lies near the starting structure, and from the starting structure too where the guess goes far. A few collinear magnetic orders are tried wherever a moment survives, and the relaxation keeps the starting symmetry unless such an order lowers it. All this is at 0 K, for perfectly ordered crystals, without zero-point energy, spin–orbit coupling, a Hubbard U or long-range dispersion forces. Here r²SCAN relaxes each crystal first and searches its magnetic orders. B3LYP then relaxes it again on a coarser k-mesh, and its energy is corrected to the usual mesh by the change that r²SCAN shows between the two. In HSE06, where we tested it, that leaves an error of about 2 meV per atom in an insulator, and up to 20 in a metal. Where both functionals give a crystal no moments and a gap of over 0.15 eV, and r²SCAN shows that the coarser mesh displaces its structure, that is corrected in the same way.", "caveats": ["Holding 4f in the core can leave false steps in formation energy against La and Lu, which keep it in the valence. We haven't measured them in B3LYP. A frozen 4f shell overstates the lanthanides' contraction. In our r²SCAN tests against measured cells, insulators' volumes were typically 2% too large with Pr or Nd and 1 to 2% too small with Dy to Tm, against 0.5% too large with Y, La or Lu.", "Our PAW files hold the 4f electrons of Er in the core, as those of a trivalent ion, so its 4f moments and levels are left out unless a method treats that shell by name."]}, "notes": ["Er is calculated as trivalent, with its 4f electrons held in the core, so their moment and levels are left out. Its PAW file is pslibrary's, regenerated by Quantum ESPRESSO 7.5's atomic code with an added f projector that was set by agreement with VASP.", "Holding 4f in the core can leave false steps in formation energy against La and Lu, which keep it in the valence. We haven't measured them in B3LYP. A frozen 4f shell overstates the lanthanides' contraction. In our r²SCAN tests against measured cells, insulators' volumes were typically 2% too large with Pr or Nd and 1 to 2% too small with Dy to Tm, against 0.5% too large with Y, La or Lu.", "B3LYP began from r²SCAN's result, and ran on a coarser k-mesh. Its energy is corrected to the usual mesh by the change that r²SCAN shows between the two, which in a metal leaves it uncertain by 5 to 20 meV per atom."], "structure": {"cell": {"a": 3.768, "c": 9.068}, "sites": [["Er", "2a", 0, 0, 0], ["Au", "4e", 0, 0, 0.3369]], "relaxed_in": "B3LYP", "starting_structure": "a measured one from the Crystallography Open Database", "before_relaxation": {"space_group": "I4/mmm", "cell": {"a": 3.662, "c": 8.92}, "sites": [["Er", "2a", 0, 0, 0], ["Au", "4e", 0, 0, 0.333]]}}, "values": {"volume_Å3_per_atom": 21.46, "density_g_per_cm3": 14.48, "band_gap_eV": 0.0, "magnetic_order_without_4f_moments": "none"}, "measured": ["Measured at an unlisted temperature: a = 3.662 Å and c = 8.920 Å (Atoji, The Journal of Chemical Physics, 1972; COD 1510393). The relaxed volume is 7.6% larger. In the measured cell, the relaxed fractional coordinates put every atom within 0.04 Å of its measured place."], "notes_on_the_results": {"notes": ["Relaxed ErAu₂: space group I4/mmm, 3 atoms in the primitive cell, 21.46 Å³ per atom, 14.48 g/cm³", "Neighbours: Er has 10 Au at 3.05 Å. Au has 5 Au (1 at 2.96 and 4 at 3.10 Å) and 5 Er at 3.05 Å. The shortest Er–Er distance is 3.77 Å.", "Formation energy: −0.992 eV per atom, from hcp Er (space group P6_3/mmc) and fcc Au (space group Fm-3m).", "Magnetism: no moments. Er's 4f moment is left out, since its 4f electrons are held in the core. No lower state with moments came from a search in r²SCAN.", "r²SCAN had relaxed the crystal to 20.22 Å³ per atom.", "Band gap (B3LYP): none, so it is a metal."]}, "run_times": {"this_calculation": ["Our DFT code, r²SCAN single point, 6 runs (3 atoms): from 5 s (147 k-points, spin-polarised) to 16 s (3,888 k-points) on 4 vCPUs (Intel Xeon), summing to 43 s.", "Our DFT code, r²SCAN relaxation (3 atoms, 600 k-points, 7 steps): 9 s on 4 vCPUs (Intel Xeon).", "Our DFT code, r²SCAN relaxation (3 atoms, 3,888 k-points, 6 steps): 13 s on 16 vCPUs (Intel Xeon).", "Our DFT code, B3LYP relaxation (3 atoms, 432 k-points, 5 steps): 3.4 min on 16 vCPUs (AMD EPYC).", "Together these used 62 vCPU-minutes."]}}